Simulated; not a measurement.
{"formula": "Ra4CaU3O12", "space_group": "C2/m", "property": "magnetic ground state among collinear orders", "method": {"name": "r²SCAN+U (U = 1 eV on uranium)", "program": "dft", "known_error": "On oxides and halides of Ce and uranium we have tested it on only two measured magnets, which are too few to give its error."}, "notes": ["The moments are spins alone, and a site's is that within a sphere whose radius is about 0.4 of its atom's shortest bond.", "A label such as U1 counts that element's sites, in the structure's order.", "The values with spin–orbit coupling rest on a further run, with no atom moved and the spins started along c. All the others leave it out. A small change in an actinide's spin doesn't show that the coupling matters little.", "Nearly all the compounds of Ra from which the hull is built are copies of like elements' compounds, so a missing competing phase is likelier than usual.", "The moments on uranium are the spins alone, without the orbital moment, which opposes the spin and is usually as large or larger. The real moments on uranium, and their order, may be quite different, or they may vanish.", "In our tests on UO₂, CeO₂ and CeF₃, the gap in r²SCAN+U was about 1 to 3 eV too narrow (against the measured gaps in Chen and Kaltsoyannis, J. Phys. Chem. C 126, 11426, 2022; Lukens et al., Chemical Science, 2023; and Itoh et al., Journal of Luminescence, 2009).", "With spin–orbit coupling a gap in r²SCAN+U is usually too narrow, so it needn't be nearer the real one than the gap without.", "With a U, an order of the f orbitals can distort a crystal far more than it really does."], "caution": "Some of these results are doubtful; see the notes after them.", "values": {"magnetic_order": "antiferromagnetic", "kind_of_order_is_decided_in_this_method": true, "net_moment_μB_per_formula_unit": 0.0, "site_moments_μB": {"U1": [1.56, -1.56], "U2": [0.89, -0.89], "O4": [0.03, -0.03], "O2": [0.05, -0.05], "O3": [0.04, -0.04]}, "with_spin_orbit": {"sizes_of_spin_moments_μB": {"U": {"from": 0.83, "to": 1.45}}}, "without_it_on_the_same_k_points": {"sizes_of_spin_moments_μB": {"U": {"from": 0.89, "to": 1.56}}}, "list_of_orders": [{"order": "the ground state's order (spins opposed in all of the U2–U2 pairs at 4.42 Å, none of the U1–U2 pairs at 4.45 Å and none of the U2–U2 pairs at 6.29 Å)", "energy_meV_per_magnetic_atom": -1.3}, {"order": "parallel spins", "energy_meV_per_magnetic_atom": 0}, {"order": "spins opposed in all of the U2–U2 pairs at 4.42 Å, half of the U1–U2 pairs at 4.45 Å and all of the U2–U2 pairs at 6.29 Å", "energy_meV_per_magnetic_atom": 0.7}, {"order": "spins opposed in all of the U2–U2 pairs at 4.42 Å, all of the U1–U2 pairs at 4.45 Å and none of the U2–U2 pairs at 6.29 Å", "energy_meV_per_magnetic_atom": 2.4}]}, "structure": {"cell": {"a": 8.847, "b": 12.596, "c": 7.677, "beta": 125.02}, "sites": [["Ra", "2a", 0, 0, 0], ["Ra", "2b", 0, 0.5, 0], ["Ra", "4f", 0.25, 0.25, 0.5], ["Ca", "2c", 0, 0, 0.5], ["U", "2d", 0, 0.5, 0.5], ["U", "4e", 0.25, 0.25, 0], ["O", "4g", 0, 0.2729, 0], ["O", "4i", 0.2816, 0, 0.5407], ["O", "8j", 0.1115, 0.134, 0.7648], ["O", "8j", 0.1537, 0.3706, 0.7577]], "relaxed_in": "r²SCAN+U (U = 1 eV on uranium)", "starting_structure": "a guess, made by putting other elements into another crystal's structure, with its cell estimated from like compounds, by learned potentials and a fit to DFT's volumes"}, "ground_state": {"method": "r²SCAN+U", "program": "dft", "energy_above_hull_meV_per_atom": 0}, "notes_on_the_results": {"notes": ["By their coarse meshes of k-points, the list's energies can be several meV off.", "The crystal's relaxation began in space group Im-3m with 20 atoms in the primitive cell, and didn't keep that symmetry.", "Spins are opposed in all of the U2–U2 pairs at 4.42 Å and in none of the U1–U2 pairs at 4.45 Å. The pairs that O bridges at over 140° are U–O–U at 4.42 Å (165°), all opposed; and U–O–U at 4.45 Å (169°), all parallel.", "This is the lowest state found from ten collinear starts. The list's distances and energies, per U, are from rougher runs with fewer k-points, on the structure relaxed from parallel spins. With the full k-points, and relaxed only where that promised a gain, this state lies 1.3 meV per U below parallel spins. Relaxing this order promised next to no gain, so its structure is the one to which the parallel start relaxed. The list leaves out further states, from +0.7 up.", "The electrons with a U may settle in several states, and this is the lowest that a search found in this cell. The orbitals with a U have less symmetry than the starting structure, and the atoms were free to follow. A run that starts from free atoms' orbitals, with high parallel spins, ends instead in a metal. Before DFT's relaxation, which may have begun from a structure that a learned potential had relaxed, that lies 15 meV per atom above the lowest state that a search of the orbitals finds.", "The ground state's band edges weren't searched for again with spin–orbit coupling, so its gap with that may be too wide."]}}